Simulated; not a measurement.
{"formula": "NaYTe4O10", "space_group": "P4_2/nbc", "property": "relaxed structure and ground state", "method": {"name": "PBE+D3", "program": "dft", "in_general": "The crystal is relaxed with density functional theory in a plane-wave PAW code, using PBE+D3, with spin. That is PBE, a GGA functional, with the D3(BJ) correction for dispersion forces. DFT starts from a learned potential's guess (PET-MAD or PET-OMat) where that lies near the starting structure, and from the starting structure too where the guess goes far. A few collinear magnetic orders are tried wherever a moment survives, and the relaxation keeps the starting symmetry unless such an order lowers it. All this is at 0 K, for perfectly ordered crystals, without zero-point energy, spin–orbit coupling or a Hubbard U."}, "structure": {"origin_choice": 2, "cell": {"a": 8.96, "c": 13.515}, "sites": [["Na", "4c", 0.25, 0.25, 0.25], ["Y", "4a", 0.25, 0.25, 0], ["Te", "16k", 0.0341, 0.5578, 0.12], ["O", "8j", 0.5482, 0.5482, 0.25], ["O", "16k", 0.0264, 0.1275, 0.9482], ["O", "16k", 0.0921, 0.1731, 0.3724]], "relaxed_in": "PBE+D3", "starting_structure": "a measured one from the Crystallography Open Database", "before_relaxation": {"space_group": "P4_2/nbc", "origin_choice": 2, "cell": {"a": 8.934, "c": 13.485}, "sites": [["Na", "4c", 0.25, 0.25, 0.25], ["Y", "4a", 0.25, 0.25, 0], ["Te", "16k", 0.0348, 0.5557, 0.1218], ["O", "8j", 0.5466, 0.5466, 0.25], ["O", "16k", 0.03, 0.1254, 0.9464], ["O", "16k", 0.0924, 0.1694, 0.3716]]}}, "values": {"volume_Å3_per_atom": 16.95, "density_g_per_cm3": 4.79, "formation_energy_eV_per_atom": -1.595, "band_gap_eV": 3.12, "least_direct_gap_eV": 3.12, "magnetic_order": "none"}, "measured": ["Measured at 298 K: a = 8.934 Å and c = 13.485 Å (Kim et al., Inorganic Chemistry, 2014; COD 4341953). The relaxed volume is 0.8% larger. In the measured cell, the relaxed fractional coordinates put every atom within 0.05 Å of its measured place."], "notes_on_the_results": {"notes": ["Relaxed NaYTe₄O₁₀: space group P4_2/nbc, 64 atoms in the primitive cell, 16.95 Å³ per atom, 4.79 g/cm³", "Neighbours: Na has 6 O (4 at 2.28 and 2 at 2.56 Å). Y has 8 O (4 at 2.33 and 4 at 2.39 Å). Te has 4 O (3 at 1.88 to 2.00 and 1 at 2.46 Å) [TeO₃ trigonal pyramid]. O1 has 2 Te at 2.00 Å (135° apart) and 1 Na at 2.56 Å. O2 has 2 Te at 1.90 and 2.46 Å and 1 Y at 2.39 Å. O3 has 1 Te at 1.88 Å, 1 Na at 2.28 Å and 1 Y at 2.33 Å. The shortest Na–Y distance is 3.38 Å.", "Formation energy: −1.595 eV per atom, from bcc Na (space group Im-3m), hcp Y (space group P6_3/mmc), trigonal Te (space group P3_121) and O₂ molecules.", "Magnetism: no moments survive from a start with parallel spins.", "Band gap (PBE+D3): 3.12 eV, direct, at Γ."]}, "run_times": {"this_calculation": ["The learned potential PET-MAD, first guess at the structure, which DFT may not use (64 atoms): 19 s on 4 vCPUs (AMD EPYC).", "PBE+D3 single point (64 atoms, 8 k-points, spin-polarised): 70 s on 4 vCPUs (AMD EPYC).", "PBE+D3 single point (64 atoms, 36 k-points): 14 s on 16 vCPUs (AMD EPYC).", "PBE+D3 relaxation (64 atoms, 8 k-points, 6 steps): 19 s on 16 vCPUs (Intel Xeon).", "PBE+D3 single point with band energies, 2 runs (64 atoms, 8 k-points): 20 s (bands at 14 k-points) and 43 s (bands at 46 k-points) on 16 vCPUs (AMD EPYC).", "s-dftd3, D3 dispersion energies at several volumes (64 atoms): 1 s on 4 vCPUs (AMD EPYC).", "Together these used 32 vCPU-minutes."]}}